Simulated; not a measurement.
{"film": "amorphous In₂O₃", "defect": "one added H", "method": "Plane-wave PAW DFT in VASP 6.6.1, with the potentials In_d, Ga_d_GW, Zn, O and H, at 450 eV, in a periodic amorphous cell of about 72 metal atoms, made self-consistent at the one k-point (¼, ¼, ¼). Each run begins with a rough one in PBEsol, which in a charged cell gives a BRMIX warning, as it starts from neutral atoms. Every run is a single point at a structure that r²SCAN relaxed in our DFT code, in a cell that a learned potential had quenched. A defect's structure is a minimum from a search about one site. It needn't be the lowest there, nor its charge the stable one. The cell has one defect for about 100 O, and a uniform background cancels any charge. Its O are matched to the perfect film's by the least movement, which also names any vacant site, and a distance from the defect is from the nearest of that site and its H. r²SCAN and LAK are meta-GGAs, and HSE06 is a screened hybrid. A shift is a core electron's binding energy, as XPS sees it, less its element's mean in the perfect cell. An initial-state shift has no hole, and is that of the depth of r²SCAN's 1s level, for the metals too. A shift with the hole comes from the cost in total energy of taking an electron from one atom's O 1s, In 3d, Ga 2p or Zn 2p shell and out of the cell, while the valence electrons relax, without spin, and the atoms and the other core electrons are held. That cost less the 1s level's depth is set against its mean over eight O, or two atoms of that metal, drawn at random from the perfect cell, and the difference is added to the initial-state shift. A defect's cell is aligned with the perfect one on the levels of the half of the atoms that lie furthest from the defect. The atoms described are any hydroxyl's O, the nearest metal to any H on metal and, where electrons are trapped, the nearby metal or pair of metals whose spheres gain most s electrons in r²SCAN. Beside an H, those must also match the metals that hold the electrons in our DFT code. If that leaves no O or no metal, the most changed one is added, which is that within 4 Å whose 1s level the defect moves most, up or down. In, Ga and Zn count as bonded to O within 2.65, 2.35 and 2.5 Å, and to H within 2.45, 2.2 and 2.25, and H to O within 1.3. Sites with no such form, which can be most of them, give no value. Two sites that lead to one form count once, and a quantity is over those that have it in all its methods.", "film's_making": "The film is modelled by 7 cubic, periodic and stoichiometric cells of 180 atoms, with no surface and no hydrogen of their own. A learned potential cooled each from a melt, at 30 K/ps from 1,900 to 700 K, at no pressure. Most compositions were cooled more slowly, but those like this one then tend to crystallise. 5 more of this film's cells were dropped for beginning to crystallise. r²SCAN relaxed the cells to zero pressure, though a cube keeps a shear stress of about 1 GPa, and aged them: it put a vacancy (neutral, and +2) or a proton at each O, or a hydride beside each metal atom, relaxed, undid that and relaxed again, and kept any form that was over 0.04 eV lower with no O–O or metal–metal bond. A wider search can still find lower ones. A sputtered or ALD film isn't made so, and its structure may differ.", "known_errors": "An initial-state shift can have the wrong sign beside a defect: in our first 450 or so defects, r²SCAN's hole added 0.4 to 1.0 eV at a hydroxyl, and took 0.3 to 1.0 eV from a metal with trapped electrons, 0.2 ± 0.1 from a hydride's metal and 0.1 ± 0.2 from an O beside a vacancy. Beside a charged defect that was alone, with no free carriers, the shifts would be roughly 0.2 eV higher for each positive charge and lower for each negative one, which can be 100% of them, and that isn't added. The few drawn atoms leave the zero of the shifts with a hole unsure by about 0.04 eV, or 8% of a shift of 0.5 eV. In five defects' cells, a cutoff of 600 eV or four k-points moved r²SCAN's shifts by at most 0.01 eV, or 2% of their mean size. Between gases, such shifts were within about 5% of those of PySCF with all electrons, though each metal had only two or three gases. No larger cell was tried, and no second code has repeated a film.", "lab_check": "Against hydroxyls' measured O 1s shifts in eight crystalline hydroxides and oxyhydroxides, r²SCAN's were 14% (0.16 eV) off on average, mostly too small, which passes our bar of 25%. LAK's and HSE06's were 12% off. In amorphous InGaZnO₄, ZnGa₂O₄ and ZnAl₂O₄, seven separations of O 1s from a metal's line, less the same in that metal's own oxide, were 92% (0.23 eV) off in r²SCAN, which misses that bar, though the sources themselves scatter by 0.1 to 0.3 eV. The shifts of metal–metal bonds in GaSe and InSe had the right sign and were 33% too small, but are too few for a test. No shift at a vacancy or a hydride was checked.", "summary_of": "XPS shifts", "density_g/cm³": 6.77, "cells": 7, "the In 3d shift of a metal with a share of the trapped electrons at charge −1 (with two electrons trapped on metals), with the hole, in eV": {"values": 63, "how_many_of_those_are_of_a_form_that": {"is shallow in r²SCAN, and may ionise in a larger cell": 49, "leaves a lasting rearrangement of the film": 46, "is of a sort that in HSE06 is almost never as stable as charge +1, except in Ga-rich films with no In": 63, "relaxes to another structure in HSE06": 8, "lies over another that a wider search found at its site": 19}, "mean": {"r²SCAN": -0.28, "LAK": -0.32, "HSE06": -0.34}, "standard_deviation": {"r²SCAN": 0.21, "LAK": 0.23, "HSE06": 0.25}, "least": {"r²SCAN": -0.79, "LAK": -0.84, "HSE06": -0.93}, "most": {"r²SCAN": 0.19, "LAK": 0.16, "HSE06": 0.18}, "mean_by_the_atom's_neighbours,_or_for_a_hydroxyl's_H_by_its_O's": {"3 O (10 values)": {"r²SCAN": -0.17, "LAK": -0.19, "HSE06": -0.21}, "4 O (41 values)": {"r²SCAN": -0.29, "LAK": -0.34, "HSE06": -0.35}, "5 O (12 values)": {"r²SCAN": -0.32, "LAK": -0.36, "HSE06": -0.41}}}, "the In 3d shift of the most changed metal within 4 Å at charge +1, with the hole, in eV": {"values": 29, "how_many_of_those_are_of_a_form_that": {"relaxes to another structure in HSE06": 3, "lies over another that a wider search found at its site": 4, "leaves a lasting rearrangement of the film": 3}, "mean": {"r²SCAN": 0.27, "LAK": 0.28, "HSE06": 0.28}, "standard_deviation": {"r²SCAN": 0.24, "LAK": 0.24, "HSE06": 0.25}, "least": {"r²SCAN": -0.13, "LAK": -0.15, "HSE06": -0.14}, "most": {"r²SCAN": 0.86, "LAK": 0.86, "HSE06": 0.93}, "mean_by_the_atom's_neighbours,_or_for_a_hydroxyl's_H_by_its_O's": {"5 O (13 values)": {"r²SCAN": 0.29, "LAK": 0.29, "HSE06": 0.31}, "6 O (14 values)": {"r²SCAN": 0.2, "LAK": 0.21, "HSE06": 0.2}}}, "the In 3d shift of the nearest metal to an H on metal at charge −1, with the hole, in eV": {"values": 28, "how_many_of_those_are_of_a_form_that": {"leaves a lasting rearrangement of the film": 9, "is of a sort that usually isn't the lowest at this charge": 28, "lies over another that a wider search found at its site": 1, "relaxes to another structure in HSE06": 1}, "mean": {"r²SCAN": -0.14, "LAK": -0.16, "HSE06": -0.16}, "standard_deviation": {"r²SCAN": 0.21, "LAK": 0.22, "HSE06": 0.22}, "least": {"r²SCAN": -0.51, "LAK": -0.57, "HSE06": -0.54}, "most": {"r²SCAN": 0.3, "LAK": 0.28, "HSE06": 0.32}, "mean_by_the_atom's_neighbours,_or_for_a_hydroxyl's_H_by_its_O's": {"4 O and 1 H (8 values)": {"r²SCAN": -0.09, "LAK": -0.12, "HSE06": -0.1}, "5 O and 1 H (16 values)": {"r²SCAN": -0.21, "LAK": -0.23, "HSE06": -0.24}, "6 O and 1 H (3 values)": {"r²SCAN": 0.04, "LAK": 0.04, "HSE06": 0.02}}}, "the O 1s shift of a hydroxyl's O at charge +1, with the hole, in eV": {"values": 29, "how_many_of_those_are_of_a_form_that": {"relaxes to another structure in HSE06": 3, "lies over another that a wider search found at its site": 4, "leaves a lasting rearrangement of the film": 3}, "mean": {"r²SCAN": 1.62, "LAK": 1.78, "HSE06": 1.63}, "standard_deviation": {"r²SCAN": 0.37, "LAK": 0.38, "HSE06": 0.38}, "least": {"r²SCAN": 0.9, "LAK": 1.06, "HSE06": 0.88}, "most": {"r²SCAN": 2.38, "LAK": 2.54, "HSE06": 2.4}, "mean_by_the_atom's_neighbours,_or_for_a_hydroxyl's_H_by_its_O's": {"In2 (6 values)": {"r²SCAN": 1.35, "LAK": 1.51, "HSE06": 1.35}, "In3 (22 values)": {"r²SCAN": 1.7, "LAK": 1.85, "HSE06": 1.71}}}, "the O 1s shift of a hydroxyl's O at charge −1 (with two electrons trapped on metals), with the hole, in eV": {"values": 35, "how_many_of_those_are_of_a_form_that": {"is shallow in r²SCAN, and may ionise in a larger cell": 28, "leaves a lasting rearrangement of the film": 26, "is of a sort that in HSE06 is almost never as stable as charge +1, except in Ga-rich films with no In": 35, "relaxes to another structure in HSE06": 4, "lies over another that a wider search found at its site": 11}, "mean": {"r²SCAN": 1.23, "LAK": 1.35, "HSE06": 1.2}, "standard_deviation": {"r²SCAN": 0.37, "LAK": 0.39, "HSE06": 0.39}, "least": {"r²SCAN": 0.48, "LAK": 0.56, "HSE06": 0.44}, "most": {"r²SCAN": 1.96, "LAK": 2.09, "HSE06": 1.95}, "mean_by_the_atom's_neighbours,_or_for_a_hydroxyl's_H_by_its_O's": {"In2 (4 values)": {"r²SCAN": 1.19, "LAK": 1.32, "HSE06": 1.17}, "In3 (30 values)": {"r²SCAN": 1.24, "LAK": 1.36, "HSE06": 1.2}}}, "the O 1s shift of the most changed O within 4 Å at charge −1, with the hole, in eV": {"values": 28, "how_many_of_those_are_of_a_form_that": {"leaves a lasting rearrangement of the film": 9, "is of a sort that usually isn't the lowest at this charge": 28, "lies over another that a wider search found at its site": 1, "relaxes to another structure in HSE06": 1}, "mean": {"r²SCAN": -0.3, "LAK": -0.32, "HSE06": -0.32}, "standard_deviation": {"r²SCAN": 0.29, "LAK": 0.3, "HSE06": 0.3}, "least": {"r²SCAN": -0.85, "LAK": -0.88, "HSE06": -0.88}, "most": {"r²SCAN": 0.35, "LAK": 0.35, "HSE06": 0.35}, "mean_by_the_atom's_neighbours,_or_for_a_hydroxyl's_H_by_its_O's": {"In3 (10 values)": {"r²SCAN": -0.53, "LAK": -0.54, "HSE06": -0.56}, "In4 (18 values)": {"r²SCAN": -0.18, "LAK": -0.19, "HSE06": -0.19}}}, "the change from the perfect film in the mean initial-state shift of the O other than a hydroxyl's within 4 Å of the defect at charge +1, in eV": {"values": 29, "how_many_of_those_are_of_a_form_that": {"relaxes to another structure in HSE06": 3, "lies over another that a wider search found at its site": 4, "leaves a lasting rearrangement of the film": 3}, "mean": {"r²SCAN": 0.09}, "standard_deviation": {"r²SCAN": 0.06}, "least": {"r²SCAN": -0.07}, "most": {"r²SCAN": 0.17}}, "the change from the perfect film in the mean initial-state shift of the O other than a hydroxyl's within 4 Å of the defect at charge −1 (with two electrons trapped on metals), in eV": {"values": 35, "how_many_of_those_are_of_a_form_that": {"is shallow in r²SCAN, and may ionise in a larger cell": 28, "leaves a lasting rearrangement of the film": 26, "is of a sort that in HSE06 is almost never as stable as charge +1, except in Ga-rich films with no In": 35, "relaxes to another structure in HSE06": 4, "lies over another that a wider search found at its site": 11}, "mean": {"r²SCAN": -0.03}, "standard_deviation": {"r²SCAN": 0.1}, "least": {"r²SCAN": -0.25}, "most": {"r²SCAN": 0.24}}, "the change from the perfect film in the mean initial-state shift of the O within 4 Å of the defect at charge −1, in eV": {"values": 28, "how_many_of_those_are_of_a_form_that": {"leaves a lasting rearrangement of the film": 9, "is of a sort that usually isn't the lowest at this charge": 28, "lies over another that a wider search found at its site": 1, "relaxes to another structure in HSE06": 1}, "mean": {"r²SCAN": -0.09}, "standard_deviation": {"r²SCAN": 0.06}, "least": {"r²SCAN": -0.22}, "most": {"r²SCAN": 0.02}}, "the change from the perfect film in the number of the cell's O other than a hydroxyl's with an initial-state shift of over +0.8 eV at charge +1": {"values": 29, "how_many_of_those_are_of_a_form_that": {"relaxes to another structure in HSE06": 3, "lies over another that a wider search found at its site": 4, "leaves a lasting rearrangement of the film": 3}, "mean": {"r²SCAN": 0.28}, "standard_deviation": {"r²SCAN": 0.53}, "least": {"r²SCAN": -1.0}, "most": {"r²SCAN": 1.0}}, "the change from the perfect film in the number of the cell's O other than a hydroxyl's with an initial-state shift of over +0.8 eV at charge −1 (with two electrons trapped on metals)": {"values": 35, "how_many_of_those_are_of_a_form_that": {"is shallow in r²SCAN, and may ionise in a larger cell": 28, "leaves a lasting rearrangement of the film": 26, "is of a sort that in HSE06 is almost never as stable as charge +1, except in Ga-rich films with no In": 35, "relaxes to another structure in HSE06": 4, "lies over another that a wider search found at its site": 11}, "mean": {"r²SCAN": 0.11}, "standard_deviation": {"r²SCAN": 0.83}, "least": {"r²SCAN": -2.0}, "most": {"r²SCAN": 2.0}}, "the change from the perfect film in the number of the cell's O with an initial-state shift of over +0.8 eV at charge −1": {"values": 28, "how_many_of_those_are_of_a_form_that": {"leaves a lasting rearrangement of the film": 9, "is of a sort that usually isn't the lowest at this charge": 28, "lies over another that a wider search found at its site": 1, "relaxes to another structure in HSE06": 1}, "mean": {"r²SCAN": -0.11}, "standard_deviation": {"r²SCAN": 0.5}, "least": {"r²SCAN": -1.0}, "most": {"r²SCAN": 1.0}}}